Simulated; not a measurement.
{"formula": "SrPb", "space_group": "Cmcm", "property": "relaxed structure and formation energy", "method": {"name": "r²SCAN", "program": "our DFT code", "known_error": "On alloys and other crystals with few anions or none in our tests, it missed measured formation enthalpies by 0.05 eV per atom and volumes by 1.5% on average. Its competing phases and elements may have used one too. Put on one zero, their energies agreed within 0.13 meV per atom in nine of ten, but about one magnetic run in fifty ended in another state."}, "notes": ["A learned potential took the relaxation's first steps, and DFT finished it. No distortion of lower symmetry was looked for, except any that an order of spins or orbitals brings, so the crystal may be unstable against one.", "The values with spin–orbit coupling rest on a further run, with no atom moved. All the others leave it out. In our tests on six compounds, our DFT code and VASP differed by 0.01 eV per atom on average in the coupling's effect on the formation energy.", "The hull is built from a list of measured and predicted phases of these elements, in the same method. Most of those were relaxed by a learned potential and then loosely by DFT, which in a few left the potential's cell as it was.", "Without spin–orbit coupling, which lowers free atoms of Tl, Pb, Bi and Po, the cohesive energy is too high.", "The states at the Fermi level are averaged over about 0.1 eV.", "The formation energy is relative to fcc Sr (ferromagnetic in r²SCAN, unlike the real metal; the moments lower it by about 8 meV per atom) and fcc Pb."], "structure": {"cell": {"a": 5.112, "b": 12.251, "c": 4.667}, "sites": [["Sr", "4c", 0, 0.1326, 0.25], ["Pb", "4c", 0, 0.4157, 0.25]], "relaxed_in": "r²SCAN", "before_relaxation": {"source": "a measured one from the Crystallography Open Database", "space_group": "Cmcm", "cell": {"a": 5.018, "b": 12.23, "c": 4.648}, "sites": [["Sr", "4c", 0, 0.132, 0.25], ["Pb", "4c", 0, 0.422, 0.25]]}}, "values": {"formation_energy_eV_per_atom": -0.723, "energy_above_hull_meV_per_atom": 0, "cohesive_energy_eV_per_atom": 3.03, "band_gap_eV": 0.0, "states_at_fermi_level_per_eV_per_atom": 0.34, "unenhanced_sommerfeld_coefficient_mJ_per_K2_per_mol_of_atoms": 0.8, "density_g_per_cm3": 6.7, "volume_Å3_per_atom": 36.53, "magnetic_order": "none", "formation_energy_with_spin_orbit_eV_per_atom": -0.751, "band_gap_with_spin_orbit_eV": 0.0, "states_at_fermi_level_with_spin_orbit_per_eV_per_atom": 0.36, "dimensions_of_bonding": 3, "is_polar": false, "nearest_neighbours_Å": {"Pb–Pb": 3.12, "Sr–Pb": 3.47}, "neighbours": {"Sr": "7 Pb (1 at 3.47, 4 at 3.51 and 2 at 3.69 Å) and 2 Sr at 4.00 Å", "Pb": "2 Pb at 3.12 Å (97° apart) and 7 Sr (1 at 3.47, 4 at 3.51 and 2 at 3.69 Å)"}, "lowest_mixture_of_other_formulas": [{"formula": "Sr5Pb4", "space_group": "Pnma", "share_of_atoms": 0.643, "formation_energy_eV_per_atom": -0.692, "structure_is_from": "the Materials Project"}, {"formula": "Sr2Pb3", "space_group": "P4/mbm", "share_of_atoms": 0.357, "formation_energy_eV_per_atom": -0.604, "structure_is_from": "the Materials Project"}], "energy_above_that_mixture_meV_per_atom": -63}, "measured": ["Measured at an unlisted temperature: a = 5.018 Å, b = 12.230 Å and c = 4.648 Å (Merlo and Fornasini, Journal of the Less-Common Metals 13, 603, 1967; COD 1522514). The relaxed volume is 2.5% larger. In the measured cell, the relaxed fractional coordinates put every atom within 0.08 Å of its measured place.", "The measured topological class is that of a topological crystalline insulator, at 200 K, by angle-resolved photoemission, on a single crystal (Fan et al., Nature Communications, 2021).", "Measured: volume 35.66 Å³/atom (diffraction)."], "notes_on_the_results": {"notes": ["Only estimates put some other structures of this formula higher, so one may still be lower. They rest partly on a stored DFT result in our DFT code's r²SCAN+rVV10, shifted by a fit to the scale of our DFT code's r²SCAN, and partly on a structure that a learned potential relaxed, and DFT didn't. The nearest are in space groups Pnma and P4/mmm, and are estimated to lie about 35 and 80 meV per atom higher.", "The relaxed crystal is itself among the listed phases, one from the Materials Project, and the Materials Project or the COD lists a sample in its space group.", "No moments survive from a start with parallel spins."]}, "run_times": {"relaxation_and_ground_state": ["Our DFT code, r²SCAN single point, 3 runs (4 atoms): from 5 s (216 k-points, light settings) to 7 s (216 k-points, spin-polarised, light settings) on 4 vCPUs (AMD EPYC), summing to 18 s.", "Our DFT code, r²SCAN relaxation (4 atoms, 256 k-points, 6 steps): 11 s on 4 vCPUs (AMD EPYC).", "Our DFT code, r²SCAN relaxation (4 atoms, 1,512 k-points, 5 steps): 13 s on 16 vCPUs (AMD EPYC).", "Our DFT code, r²SCAN single point with band energies (4 atoms, 336 k-points, bands at 256 k-points): 11 s on 4 vCPUs (AMD EPYC).", "Our DFT code, r²SCAN single point with density of states (4 atoms, 1,296 k-points): 9 s on 16 vCPUs (AMD EPYC).", "Our DFT code, r²SCAN+SOC single point with density of states (4 atoms, 1,296 k-points): 29 s on 16 vCPUs (AMD EPYC).", "Together these used 16 vCPU-minutes."]}}